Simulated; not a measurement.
{"formula": "WSe2", "space_group": "R3m", "property": "Seebeck coefficient against doping and temperature", "of": {"carriers": "holes"}, "method": {"name": "Boltzmann equation at a constant relaxation time, on r²SCAN's bands with spin–orbit coupling and without rVV10", "program": "The DFT code and BoltzTraP2 26.3.1", "known_error": "In our only tests with gaps over 1 eV in r²SCAN, on three oxides and TiCoSb, whose gaps reach 2.2 eV, it fell short of all 14 measured coefficients, typically by a third."}, "notes": ["BoltzTraP2 interpolated the bands from 321 k-points that symmetry leaves distinct, and misses further points near the edges by about 1 meV.", "Each mass is that of one parabolic band with as many holes and the same conductivity or Seebeck coefficient. Those are of the holes alone, and count the undoped crystal's own among them.", "The values without an axis are for grains of all orientations side by side.", "While one sign of carrier conducts, the coefficient depends on how the relaxation time changes with energy, and not on its length. The second set of values has scattering in proportion to the density of states, which in doped crystals missed measurements by more, nearly always falling short, and sometimes had the wrong sign.", "Doping only moves the Fermi level in the static crystal's bands, which is crude at 10²¹ per cm³. Phonon drag and polarons are left out, and whether the crystal can be so doped or so heated isn't calculated.", "The remaining notes are on the crystal's structure and ground state.", "The gap in r²SCAN+rVV10 is typically 20 to 30% too narrow, by our tests.", "With spin–orbit coupling a gap in r²SCAN+rVV10 is usually too narrow, so it needn't be nearer the real one than the gap without."], "caution": "Some of these results are doubtful; see the notes after them.", "values": {"net_doping_per_cm3": [1e+18, 1e+19, 1e+20, 1e+21], "seebeck_coefficient_microvolt_per_K": {"300 K": [474, 281, 129, 37], "600 K": [598, 402, 221, 74], "900 K": [574, 464, 274, 106]}, "seebeck_coefficient_with_scattering_by_density_of_states_microvolt_per_K": {"300 K": [414, 223, 64, 21], "600 K": [511, 315, 138, 41], "900 K": [518, 379, 194, 59]}, "seebeck_coefficient_by_axis_microvolt_per_K": {"a": {"300 K": [477, 284, 136, 38], "600 K": [608, 412, 230, 74], "900 K": [592, 472, 280, 105]}, "c": {"300 K": [467, 273, 108, 37], "600 K": [569, 372, 190, 75], "900 K": [510, 438, 250, 109]}}, "conductivity_over_relaxation_time_1e18_per_ohm_m_s": {"300 K": [0.035, 0.35, 3.5, 34], "600 K": [0.035, 0.35, 3.6, 33], "900 K": [0.038, 0.35, 3.5, 31]}, "conductivity_over_relaxation_time_by_axis_1e18_per_ohm_m_s": {"a": {"300 K": [0.037, 0.37, 3.8, 43], "600 K": [0.04, 0.4, 4.1, 41], "900 K": [0.045, 0.41, 4.1, 39]}, "c": {"300 K": [0.03, 0.3, 2.9, 17], "600 K": [0.026, 0.26, 2.4, 17], "900 K": [0.025, 0.22, 2.1, 17]}}, "undoped_seebeck_coefficient_microvolt_per_K": {"600 K": -188, "900 K": -117}, "undoped_seebeck_coefficient_with_scattering_by_density_of_states_microvolt_per_K": {"600 K": -28, "900 K": 26}, "undoped_seebeck_coefficient_by_axis_microvolt_per_K": {"a": {"600 K": -118, "900 K": -54}, "c": {"600 K": -350, "900 K": -281}}, "undoped_conductivity_over_relaxation_time_1e18_per_ohm_m_s": {"600 K": 0.0003, "900 K": 0.017}, "undoped_conductivity_over_relaxation_time_by_axis_1e18_per_ohm_m_s": {"a": {"600 K": 0.00032, "900 K": 0.019}, "c": {"600 K": 0.00027, "900 K": 0.014}}, "undoped_carriers_of_each_sign_per_cm3": {"600 K": 3600000000000000.0, "900 K": 2.2e+17}, "fermi_level_below_the_valence_band_top_eV": {"300 K": [-0.07, -0.01, 0.09, 0.3], "600 K": [-0.21, -0.09, 0.05, 0.29], "900 K": [-0.37, -0.2, 0.0, 0.27]}, "conductivity_mass_in_electron_masses": {"300 K": [0.81, 0.81, 0.8, 0.82], "600 K": [0.8, 0.8, 0.79, 0.85], "900 K": [0.81, 0.81, 0.82, 0.9]}, "seebeck_mass_in_electron_masses": {"300 K": [0.86, 0.87, 1.1, 1.3], "600 K": [1.1, 1.1, 1.2, 1.3], "900 K": [1.2, 1.2, 1.3, 1.3]}, "highest_power_factor_over_relaxation_time_1e10_W_per_m_K2_s": {"300 K": 9.2, "600 K": 24, "900 K": 39}, "doping_at_that_power_factor_per_cm3": {"300 K": 3e+20, "600 K": 4e+20, "900 K": 5e+20}, "seebeck_coefficient_at_that_power_factor_microvolt_per_K": {"300 K": 89, "600 K": 132, "900 K": 149}, "with_a_coefficient_of_at_least_100_microvolt_per_K": {"highest_power_factor_over_relaxation_time_1e10_W_per_m_K2_s": {"300 K": 8.7}, "doping_at_that_power_factor_per_cm3": {"300 K": 2e+20}, "seebeck_coefficient_at_that_power_factor_microvolt_per_K": {"300 K": 101}}, "gap_of_these_bands_eV": 1.03}, "structure": {"cell": {"a": 3.302, "c": 19.741}, "sites": [["W", "3a", 0, 0, 0], ["Se", "3a", 0, 0, 0.2491], ["Se", "3a", 0, 0, 0.4177]], "relaxed_in": "r²SCAN+rVV10", "starting_structure": "a calculated one from the Alexandria database"}, "ground_state": {"method": "r²SCAN+rVV10", "program": "dft", "energy_above_hull_meV_per_atom": 0, "magnetic_order": "none"}, "notes_on_the_results": {"notes": ["The undoped crystal's own electrons and holes change the coefficient by 10 μV/K or more up to 10¹⁸ per cm³ at 900 K, and the second set's often at heavier doping and lower temperature too. Those values hang on the gap, and on giving electrons and holes the same relaxation time. r²SCAN usually makes a gap too narrow. HSE06 gives these bands a gap of 1.36 eV.", "The bands have a gap of 1.03 eV, against a gap of 1.18 eV without spin–orbit coupling.", "Within 0.3 eV of their top, the valence bands have maxima at the zone-boundary point k = (0, 0, 1.5) (one valley) and at a point near k = (0.33, 0.34, 0.67) (2 valleys, in one spin–orbit branch, 0.15 eV lower). Here k is in the reciprocal axes of the conventional cell. Valleys with a barrier of under 15 meV between them count as one. Where the coupling parts the spins, a valley that is named for a point may lie beside it.", "The undoped values hang on the gap, and the coefficient above all on the assumption that electrons and holes have the same relaxation time. At 900 K the two sets disagree even in its sign, so the bands alone don't settle it. At 600 K they hold only for a perfect crystal, since a real one's defects can outnumber so few carriers. At 300 K the gap is too wide for the sums to give them.", "The highest power factor is sought among the dopings of 10¹⁷ to 10²¹ per cm³ that give the coefficient the carriers' own sign, and leave the Fermi level within 0.5 eV of the gap. At 300 K its coefficient is under 100 μV/K in size, so the carriers' own conduction of heat would leave a poor thermoelectric."]}, "run_times": {"this_property": ["r²SCAN single point, 2 runs (3 atoms): 5 s (196 k-points) and 8 s (722 k-points) on 4 vCPUs (AMD EPYC).", "r²SCAN single point with band energies, 3 runs (3 atoms, 196 k-points): from 5 s (bands at 26 k-points) to 8 s (bands at 112 k-points) on 4 vCPUs (AMD EPYC), summing to 19 s.", "r²SCAN+SOC single point with band energies, 3 runs (3 atoms, 196 k-points): from 17 s (bands at 101 k-points) to 22 s (bands at 80 k-points) on 4 vCPUs (AMD EPYC), summing to 60 s.", "BoltzTraP2, band interpolation and Boltzmann transport (3 atoms, 8 bands, 321 irreducible k-points): 9 s on 4 vCPUs (AMD EPYC).", "BoltzTraP2, band interpolation and search for valleys (3 atoms, 8 bands, 321 irreducible k-points): 7 s on 4 vCPUs (AMD EPYC).", "Together these used 7.2 vCPU-minutes."]}}